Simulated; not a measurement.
{"formula": "TaNb2O7F", "space_group": "Cmmm", "property": "phonon spectrum", "method": {"name": "harmonic phonons by finite displacements in r²SCAN", "program": "Our DFT code for the forces and phonopy 4.13 for the interpolation, with our own scripts for the force constants and sums", "known_error": "In our tests of r²SCAN, 11 of 136 crystals with a measured structure had an imaginary mode, and in 7 crystals whose lowest mode was at 20i to 73i cm⁻¹, VASP's lay within 9 cm⁻¹ of it."}, "notes": ["The force constants are from frozen waves at 9 distinct wavevectors, on a superlattice that is at least 12 Å across.", "The LO–TO splitting is from Born charges and ε∞ found by perturbation theory in our DFT code with r²SCAN.", "The optical frequencies at Γ are without the shift of the longitudinal modes.", "The zone's boundary is listed only where a wave doubles the cell.", "The dispersion's lines are in the reciprocal axes of the conventional cell, and run from Γ up to the wave that doubles the primitive cell. A point with * is interpolated, which is least sure for the lowest branches, and can make a real mode imaginary. At ζ = 0 the longitudinal modes have their shift for that direction.", "A negative frequency is an imaginary one.", "Wavevectors q are in the reciprocal axes of the conventional cell. After ≡ comes the shortest equivalent one.", "The values leave out spin–orbit coupling.", "The remaining notes are on the crystal's structure and ground state.", "The gap in r²SCAN is typically 20 to 30% too narrow, by our tests."], "caution": "Some of these results are doubtful; see the notes after them.", "values": {"has_imaginary_modes": true, "most_imaginary_frequency_cm-1": -227, "most_imaginary_at": "Γ", "highest_frequency_cm-1": 994, "optical_frequencies_at_gamma_cm-1": [-227, -163, -55, -49, 142, 153, 186, 204, 215, 219, 225, 260, 274, 294, 294, 296, 301, 325, 337, 364, 409, 441, 454, 492, 501, 537, 548, 696, 730, 879], "highest_longitudinal_frequency_at_gamma_cm-1": 958, "frequencies_at_zone_boundary_cm-1": {"q = (1, 0, 0) ≡ (0, 1, 0)": [-193, -172, -39, 68, 105, 141, 144, 151, 154, 173, 184, 200, 210, 210, 218, 242, 246, 303, 319, 321, 333, 354, 407, 432, 450, 490, 512, 543, 586, 635, 664, 836, 840], "q = (1/2, 1/2, 0)": [-186, -179, -38, 52, 102, 130, 143, 146, 163, 185, 198, 201, 216, 227, 230, 235, 264, 265, 304, 331, 338, 353, 388, 412, 446, 495, 508, 544, 560, 674, 754, 756, 853], "q = (1, 0, 1/2) ≡ (0, 1, 1/2)": [38, 72, 123, 139, 141, 181, 219, 219, 225, 234, 259, 283, 286, 295, 314, 328, 361, 375, 378, 379, 420, 428, 465, 468, 488, 498, 566, 623, 642, 699, 870, 931, 978], "q = (0, 0, 1/2)": [45, 47, 95, 128, 135, 159, 161, 223, 249, 250, 260, 286, 295, 302, 310, 335, 355, 369, 396, 403, 414, 417, 435, 447, 469, 473, 512, 610, 681, 700, 868, 939, 994], "q = (1/2, 1/2, 1/2)": [84, 101, 106, 126, 155, 166, 178, 208, 243, 250, 275, 288, 302, 306, 309, 314, 314, 358, 388, 413, 423, 428, 444, 449, 458, 510, 561, 616, 685, 709, 892, 900, 986]}, "dispersion_cm-1": {"(ζ, 0, 0)": {"ζ = 0": [-227, -163, -49, -45, 0, 0, 0, 142, 182, 204, 215, 219, 225, 249, 274, 294, 294, 296, 301, 307, 325, 337, 364, 409, 444, 454, 501, 537, 548, 696, 730, 764, 879], "ζ = 1/2*": [-188, -178, -39, 87, 103, 114, 126, 138, 179, 189, 192, 207, 216, 227, 238, 243, 251, 269, 291, 329, 334, 357, 401, 403, 469, 498, 503, 541, 544, 676, 750, 764, 852], "ζ = 1": [-193, -172, -39, 68, 105, 141, 144, 151, 154, 173, 184, 200, 210, 210, 218, 242, 246, 303, 319, 321, 333, 354, 407, 432, 450, 490, 512, 543, 586, 635, 664, 836, 840]}, "(0, ζ, 0)": {"ζ = 0": [-227, -163, -55, -49, 0, 0, 0, 153, 186, 204, 210, 215, 219, 260, 274, 283, 294, 294, 298, 301, 325, 337, 409, 427, 441, 454, 492, 537, 548, 650, 696, 792, 879], "ζ = 1/2*": [-211, -166, -39, 54, 68, 72, 122, 148, 164, 180, 192, 215, 223, 225, 251, 257, 262, 288, 314, 330, 330, 346, 414, 422, 439, 483, 524, 528, 545, 657, 676, 804, 869], "ζ = 1": [-193, -172, -39, 68, 105, 141, 144, 151, 154, 173, 184, 200, 210, 210, 218, 242, 246, 303, 319, 321, 333, 354, 407, 432, 450, 490, 512, 543, 586, 635, 664, 836, 840]}, "(0, 0, ζ)": {"ζ = 0": [-163, -71, -55, 0, 0, 0, 142, 153, 186, 198, 215, 219, 225, 260, 274, 294, 294, 296, 301, 325, 337, 364, 375, 441, 454, 472, 492, 501, 537, 696, 730, 879, 958], "ζ = 1/4": [37, 41, 69, 144, 159, 172, 182, 192, 210, 219, 221, 249, 261, 266, 300, 313, 319, 329, 351, 362, 366, 420, 432, 445, 456, 482, 520, 582, 651, 689, 797, 913, 973], "ζ = 1/2": [45, 47, 95, 128, 135, 159, 161, 223, 249, 250, 260, 286, 295, 302, 310, 335, 355, 369, 396, 403, 414, 417, 435, 447, 469, 473, 512, 610, 681, 700, 868, 939, 994]}}, "density_of_states": {"bin_width_cm-1": 50, "percent_of_modes": [1, 5, 9, 9, 12, 11, 10, 6, 7, 6, 4, 3, 2, 4, 1, 1, 1, 3, 2, 1], "percent_imaginary": 1.4}, "mean_frequency_cm-1": null, "zero_point_energy_meV_per_atom": null, "vibrational_entropy_J_per_K_mol_atoms": null, "isochoric_heat_capacity_J_per_K_mol_atoms": null}, "structure": {"cell": {"a": 6.454, "b": 10.718, "c": 3.841}, "sites": [["Ta", "2a", 0, 0, 0], ["Nb", "4i", 0, 0.3018, 0], ["O", "2d", 0, 0, 0.5], ["O", "4j", 0, 0.315, 0.5], ["O", "8p", 0.1911, 0.1461, 0], ["F", "2b", 0.5, 0, 0]], "relaxed_in": "r²SCAN", "starting_structure": "a calculated one, made by putting other elements into a structure from the Materials Project or the Crystallography Open Database and relaxing it with the learned potential PET-OMat"}, "ground_state": {"method": "r²SCAN", "program": "our DFT code", "energy_above_hull_meV_per_atom": 9, "magnetic_order": "none"}, "notes_on_the_results": {"notes": ["There are imaginary modes at 3 of the 9 wavevectors that were calculated. The lowest calculated mode is 227i cm⁻¹ at Γ. It has 56% of its kinetic energy on O and 38% on Nb, and moves the atoms mostly along c. O moves furthest. So the crystal would distort at 0 K, unless zero-point motion prevents it. Heat can make such a structure stable, which harmonic phonons can't show.", "The sums over the modes don't count as values, since they need every mode to be real. With every imaginary mode, which is 1.4% of all, taken as a real one of the same size, the sums over the zone give a mean frequency of 364 cm⁻¹, a zero-point energy of 67.8 meV per atom, and at 298 K an entropy of 19.6 and a heat capacity of 19.0 J/(K·mol of atoms)."]}, "run_times": {"this_property": ["Our DFT code, r²SCAN single point (11 atoms, 256 k-points): 13 s on 4 vCPUs (AMD EPYC).", "Our DFT code, r²SCAN single point, 74 runs: from 8 s (11 atoms, 256 k-points) to 50 s (44 atoms, 64 k-points) on 16 vCPUs (AMD EPYC), summing to 28 min.", "Our DFT code, r²SCAN DFPT permittivity and Born charges with their ground state (11 atoms, 120 k-points, further k-points of its own for the field's response): 10 s on 16 vCPUs (AMD EPYC).", "phonopy, phonon spectrum and thermal properties from given force constants (11 atoms): 3 s on 4 vCPUs (AMD EPYC).", "phonopy, phonon density of states from given force constants (11 atoms): 2 s on 4 vCPUs (AMD EPYC).", "phonopy, phonon dispersion from given force constants (11 atoms): 1 s on 4 vCPUs (AMD EPYC).", "Together these used 7.6 vCPU-hours."]}}